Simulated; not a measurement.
{"formula": "Eu2Br5", "space_group": "P2_1/m", "property": "magnetic ground state among collinear orders", "method": {"name": "r²SCAN+rVV10", "program": "dft", "known_error": "On compounds whose moments are Eu's in our tests, it told rightly whether a magnet has a net moment or is an antiferromagnet in 40 of 65, gave a net moment to 25 of the 51 antiferromagnets, and gave moments to all 6 that have no magnetic order. Its competing phases and elements may have used any of our builds. Put on one zero, their energies agreed within 0.13 meV per atom in nine of ten, but about one magnetic run in fifty ended in another state."}, "notes": ["The moments are spins alone, and a site's is that within a sphere whose radius is about 0.4 of its atom's shortest bond.", "A label such as Eu1 counts that element's sites, in the structure's order.", "The polarisation is averaged over about 0.1 eV.", "r²SCAN can make the volume of a compound of divalent Eu 5% too small."], "caution": "Some of these results are doubtful; see the notes after them.", "structure": {"cell": {"a": 7.72, "b": 4.238, "c": 13.426, "beta": 88.21}, "sites": [["Eu", "2e", 0.0645, 0.25, 0.1514], ["Eu", "2e", 0.5578, 0.25, 0.6538], ["Br", "2e", 0.1641, 0.25, 0.7756], ["Br", "2e", 0.1524, 0.25, 0.3705], ["Br", "2e", 0.4511, 0.25, 0.1799], ["Br", "2e", 0.6615, 0.25, 0.433], ["Br", "2e", 0.8033, 0.25, 0.9841]], "relaxed_in": "r²SCAN+rVV10", "starting_structure": "a calculated one, made by putting other elements into a structure from the Materials Project or the Crystallography Open Database and relaxing it with the learned potential PET-OMat"}, "values": {"magnetic_order": "ferromagnetic", "kind_of_order_is_decided_in_this_method": false, "net_moment_μB_per_formula_unit": 13.0, "magnetisation_T": 0.69, "site_moments_μB": {"Eu1": 6.48, "Eu2": 6.53, "Br1": -0.04, "Br2": -0.05, "Br3": -0.05, "Br4": -0.04, "Br5": -0.04}, "spin_polarisation_at_fermi_level_percent": 100, "whole_band_gap_of_the_insulating_spin_eV": 4.06, "list_of_orders": [{"order": "parallel spins", "energy_meV_per_magnetic_atom": 0}, {"order": "spins opposed in none of the Eu1–Eu1 pairs at 4.24 Å, none of the Eu1–Eu2 pairs at 4.51 Å, none of the Eu1–Eu1 pairs at 4.72 Å, none of the Eu2–Eu2 pairs at 4.75 Å and all of the Eu1–Eu2 pairs at 5.80 Å", "energy_meV_per_magnetic_atom": 0.6}, {"order": "spins opposed in none of the Eu1–Eu1 pairs at 4.24 Å, none of the Eu1–Eu2 pairs at 4.51 Å, all of the Eu1–Eu1 pairs at 4.72 Å, none of the Eu2–Eu2 pairs at 4.75 Å and none of the Eu1–Eu2 pairs at 5.80 Å", "energy_meV_per_magnetic_atom": 1.1}, {"order": "spins opposed in all of the Eu1–Eu1 pairs at 4.24 Å, half of the Eu1–Eu2 pairs at 4.51 Å, half of the Eu1–Eu1 pairs at 4.72 Å, half of the Eu2–Eu2 pairs at 4.75 Å and half of the Eu1–Eu2 pairs at 5.80 Å", "energy_meV_per_magnetic_atom": 7.9}]}, "ground_state": {"method": "r²SCAN+rVV10", "program": "dft", "energy_above_hull_meV_per_atom": 0}, "notes_on_the_results": {"notes": ["By their coarse meshes of k-points, the list's energies can be several meV off.", "The crystal's strongest bonds, judged by their lengths, formed layers before its relaxation, and now form a three-dimensional network.", "The magnetic order is undecided, since the lowest states are too close to rank with confidence. One of them has opposed spins and no net moment, and the values are for another.", "This is the lowest state found from 24 collinear starts. The list's distances and energies, per Eu, are from rougher runs with fewer k-points, on the structure relaxed from parallel spins. With the full k-points, and relaxed only where that promised a gain, the best other state lies 0.6 meV per Eu higher. The list leaves out further states, from +1.5 up.", "It is a half-metal, with its gap in the minority spin. r²SCAN puts europium's filled 4f states too high, which often closes a gap, and then makes its magnetic order and spin polarisation unreliable. In that functional the crystal's electrons nearly fill whole bands, so the real one may well be a semiconductor.", "r²SCAN+rVV10 can choose the wrong magnetic order in a metal."]}}